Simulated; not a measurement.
{"formula": "CsRb2Cl3", "space_group": "P-3m1", "property": "refractive index and optical absorption", "method": {"name": "r²SCAN+rVV10 by independent particles, moved to HSE06's gap, without excitons, local fields, phonons or spin–orbit coupling", "program": "dft", "known_error": "In our tests on 54 crystals with direct gaps over 1.2 eV, it missed the refractive index measured below the gap by 3% on average, while Abbe numbers were about a quarter too high, and absorption near the edge was often only half the measured."}, "notes": ["The onsets rest on HSE06's gap, which is too narrow in such halides, and leave out excitons, which lower a real edge and so take back part of that error. In our tests on five, that gap lay from 1.5 eV under the measured edge of absorption to 0.3 above it.", "The remaining notes are on the crystal's structure and ground state.", "The gap of a halide in r²SCAN+rVV10 is typically 25 to 35% too narrow, by our tests."], "values": {"refractive_index_at_long_wavelengths": 1.56, "electronic_permittivity": 2.43, "refractive_index_at_589_nm": 1.57, "birefringence_at_long_wavelengths": 0.001, "birefringence_at_589_nm": 0.001, "abbe_number": 50, "onset_of_direct_absorption_at_1_per_μm_eV": 6.33, "onset_above_band_gap_eV": 0.02, "onset_of_direct_absorption_at_10_per_μm_eV": 6.98, "direct_absorption_at_589_nm_per_μm": 0, "efficiency_of_an_ideal_solar_cell_0.5_μm_thick_by_direct_absorption_percent": 0.0}, "structure": {"cell": {"a": 4.703, "c": 11.615}, "sites": [["Cs", "1a", 0, 0, 0], ["Rb", "2d", "1/3", "2/3", 0.3406], ["Cl", "1b", 0, 0, 0.5], ["Cl", "2d", "1/3", "2/3", 0.8186]], "relaxed_in": "r²SCAN+rVV10", "starting_structure": "a calculated one from the Open Quantum Materials Database"}, "ground_state": {"method": "r²SCAN+rVV10", "program": "dft", "energy_above_hull_meV_per_atom": 19, "magnetic_order": "none"}, "notes_on_the_results": {"notes": ["Every transition is moved up by 0.82 eV, which makes the least direct gap 6.31 eV, as in HSE06. That is also its band gap.", "The transition across r²SCAN+rVV10's least direct gap, at Γ, is allowed: its Kane energy 2|p|²/m is 5.97 eV, as a mean over polarisations (5.9 across c and 6.1 along c). That is summed over the 3 transitions within about 0.03 eV of the lowest.", "The polarisations' onsets lie close together: their spread, from where one reaches 1 per μm to where all do, is 0.01 eV.", "Up to 13 eV, the mean ε₂, smoothed by 0.1 eV, has peaks of 3.0 at 9.0 eV, 3.5 at 10.5 eV and 3.2 at 11.4 eV."]}, "run_times": {"this_property": ["HSE06 single point with band energies (6 atoms, 36 k-points, bands at 3 k-points): 11 s on 16 vCPUs (AMD EPYC).", "r²SCAN+rVV10 single point with independent-particle optics (6 atoms, 72 k-points, 63 bands, k·p interpolation between the k-points): 18 s on 4 vCPUs (AMD EPYC).", "r²SCAN+rVV10 single point with independent-particle optics (6 atoms, 72 k-points, 1 k-point for the optics, 21 empty bands): 11 s on 4 vCPUs (AMD EPYC).", "Together these used 4.9 vCPU-minutes."]}}